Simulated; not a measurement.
{"material": "amorphous W₅₂B₄₀Hf₈", "nominal_atomic_percent": {"B": 40.0, "Hf": 8.0, "W": 52.0}, "how_its_cells_were_made": "The learned potential PET-MAD-S 1.6 cooled 6 melts of about 100 atoms (starting temperature 4500 K) at 120 K/ps, with its pressure corrected to DFT's, to 45% of their starting temperature, and then to 300 K in a few ps. VASP, in r²SCAN at one k-point, without spin, then relaxed each glass's atoms and volume at 0 K. So fast a quench leaves more disorder than a real glass has, and the composition may really crystallise or unmix.", "cell": "Number 4 of 6. One cell's values scatter about the glass's.", "atoms_in_the_cell": {"B": 40, "Hf": 8, "W": 52}, "structure": {"method": "A learned potential's quench, relaxed in r²SCAN by VASP.", "cubic_cell_side_angstrom": 10.803, "positions_angstrom": {"B": [[6.86, 7.96, 9.3], [9.16, 3.36, 8.65], [6.52, 9.31, 2.85], [2.35, 6.05, 4.08], [4.81, 8.88, 6.81], [2.43, 6.31, 7.52], [7.32, 9.41, 10.22], [1.35, 7.17, 10.35], [3.28, 1.76, 8.01], [4.05, 8.06, 1.0], [3.48, 2.7, 6.58], [9.65, 3.54, 4.33], [4.61, 6.34, 1.17], [0.1, 8.64, 7.14], [6.9, 0.22, 9.59], [3.53, 1.92, 0.9], [7.07, 6.27, 9.56], [7.26, 2.42, 6.67], [7.4, 3.34, 2.1], [4.65, 2.8, 7.9], [7.33, 1.58, 2.06], [10.66, 6.52, 9.65], [0.25, 4.33, 5.74], [2.23, 8.4, 9.34], [7.67, 7.02, 6.23], [2.35, 4.17, 3.78], [9.56, 1.68, 4.5], [3.28, 0.3, 0.25], [8.2, 6.62, 0.91], [10.56, 4.35, 1.29], [1.65, 9.81, 2.61], [5.78, 3.96, 4.05], [4.09, 5.8, 7.64], [6.31, 2.79, 8.04], [8.52, 8.52, 0.67], [3.04, 8.68, 2.57], [0.16, 0.89, 9.3], [10.01, 0.41, 2.25], [1.04, 9.15, 5.59], [9.35, 9.55, 7.5]], "Hf": [[10.49, 9.19, 9.7], [5.75, 10.74, 1.07], [2.23, 10.7, 8.88], [9.39, 8.59, 5.22], [7.33, 2.61, 10.51], [4.75, 9.32, 9.41], [9.07, 7.16, 8.04], [5.34, 0.71, 6.8]], "W": [[1.16, 2.47, 7.43], [2.53, 0.72, 5.82], [9.18, 5.58, 5.4], [9.47, 2.86, 6.43], [2.08, 9.01, 0.59], [5.02, 7.71, 3.06], [3.92, 4.19, 0.43], [7.4, 2.66, 4.33], [5.94, 6.95, 7.53], [5.57, 0.34, 3.85], [3.92, 2.63, 4.4], [0.36, 5.11, 3.47], [3.38, 9.35, 4.72], [5.29, 2.66, 2.11], [2.45, 4.65, 5.91], [8.67, 5.03, 2.6], [2.42, 6.43, 1.73], [8.02, 7.72, 2.86], [1.84, 3.25, 1.9], [7.23, 9.46, 7.75], [2.99, 4.14, 8.5], [0.76, 6.73, 5.97], [4.02, 6.86, 5.61], [5.25, 4.18, 6.26], [1.26, 4.96, 10.46], [4.74, 1.69, 9.75], [10.41, 6.77, 1.1], [2.02, 2.28, 10.04], [10.26, 2.73, 10.4], [8.2, 10.7, 3.3], [0.98, 2.53, 4.52], [0.94, 0.63, 0.97], [8.28, 0.36, 5.88], [0.15, 0.07, 6.95], [8.87, 1.0, 8.45], [6.28, 8.84, 5.14], [4.24, 5.14, 3.24], [0.39, 10.78, 4.11], [2.56, 8.58, 7.22], [1.05, 7.88, 3.52], [6.62, 5.97, 4.62], [6.49, 5.19, 0.93], [9.65, 2.46, 2.33], [5.58, 4.62, 9.15], [7.74, 4.67, 7.49], [10.2, 9.17, 2.01], [6.29, 7.89, 0.72], [8.8, 0.32, 0.41], [3.52, 6.71, 9.85], [9.01, 5.09, 10.2], [0.03, 4.88, 7.96], [3.14, 0.6, 2.67]]}}, "density": {"method": "The volume that VASP's r²SCAN gave after the learned potential's quench.", "known_error": "Against 31 measured amorphous metals it was 3% high on average, and its root-mean-square error in a change was 9%.", "g_per_cm3": 15.0}, "resistivity": {"method": "Calculated by the Kubo–Greenwood formula, in r²SCAN without spin, by our plane-wave PAW DFT code, at 500 eV on a shifted 3×3×3 mesh. The formula's delta function is broadened to a half-width of 0.1 eV at 1/e of its height. The conductivity is averaged over the axes. The structure is VASP's relaxed one, with no thermal motion, so the temperature enters only by the Fermi function. Spin–orbit coupling, localisation beyond the cell, and a real sample's impurities, voids and surfaces are left out.", "known_error": "It narrowly missed our bar on 93 measured amorphous metals with under 40% of Mn, Fe and Co. It was about 10% low on average, and the root-mean-square error of the logarithm was 26% (32% among films), against 53% for one constant. By a split made afterwards, the 71 that are based on transition metals give 21% against 28%, with 83% of clearly different pairs in the right order, where our bar is 85%. All ten that measure over 300 µΩ cm came out at 0.4 to 0.7 of that. Only one of the 93 held nitrogen, and none was a boride or phosphide of an early transition metal.", "at_300_k_microohm_cm": 201.0, "at_other_broadenings_microohm_cm": {"0.05 eV": 209.0, "0.2 eV": 201.0, "0.4 eV": 183.0}, "notes_on_the_results": {"cautions": ["The ten checked alloys that were calculated at over 200 µΩ cm came out at 0.5 to 1.4 of their measured values, and mostly too low."]}}, "density_of_states": {"method": "Our sums over the same levels, in r²SCAN without spin, by our plane-wave PAW DFT code, each broadened by exp(−x²/s²) with s = 0.15 eV, and counting both spins.", "known_error": "It wasn't checked against measurements. A measured Sommerfeld coefficient is larger than the bare one, by the electrons' coupling to vibrations and spins.", "at_the_fermi_level_per_ev_and_atom": 0.38}, "run_times": ["r²SCAN ground state and Kubo–Greenwood sums in our DFT code (100 atoms): 142 s on 16 vCPUs (AMD EPYC)."]}